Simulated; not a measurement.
{"fragment": "SiH2Cl", "formula": "SiH2Cl", "covered_by": "(EtCp)*, 5 in the cell, or 3.4 a nm²", "abbreviations": {"EtCp": "ethylcyclopentadienyl, C7H9"}, "face": "CoSi₂(111)", "about": "Part of a network of reactions for the thermal atomic layer deposition of CoSi2 on itself. The slab was cut from the crystal at rev-vdW-DF2's lattice (a = 5.349 Å), and is 10.7 Å thick, with its lowest 50% of atoms held and Si outermost. In rev-vdW-DF2 it had the lowest surface energy of 18 endings of 9 low-index faces that aren't polar, each in its smallest cell, at chemical potentials midway between those of the film's equilibria with its two neighbouring solids. In rev-vdW-DF2's tests of this slab with Cl, CO and an adatom, a finer k-mesh than the energies' moved an energy of adsorption by up to 0.02 eV (1.6%), a wider cell (where the site was the same) by 0.01 eV (1.2%), and more held layers by 0.09 eV (7.5%), where the percentages are of those energies' mean size.", "method": "Plane-wave PAW DFT in our DFT code. rev-vdW-DF2 made the structures and vibrations, from starts that learned potentials proposed, and r²SCAN+rVV10, optB88-vdW and RPBE are single points on those structures. optB88-vdW is close kin to rev-vdW-DF2, so their agreement shows little. RPBE has no dispersion, so it binds large fragments too weakly, to the slab and to each other. A star marks what is adsorbed. Energies are electronic, with no zero-point energy unless they say so. PET-MAD ran with D3 dispersion. The slab is Co48Si96, with its lowest 72 atoms held, in a cell of 1.49 nm² by 30 Å, with a dipole correction. Its k-mesh is 2×2 shifted for structures and 3×3 shifted for energies, which are extrapolated from a Gaussian smearing of 0.2 eV. Each energy had a search for lower electronic states. rev-vdW-DF2's also tested for a magnet, and the other methods have spin only where it found one. In a bond or a structure the slab's atoms are marked (s) and the layer's (l), and z is from the slab's highest atom under the layer alone. Atoms count as bonded within 1.22 times the sum of their covalent radii plus 0.1 Å, and hollows of different stacking aren't told apart. Wavenumbers are with the slab held still, so by the reduced mass the stretch of a bond to one of its atoms is too low, by up to about half where that atom is much the lighter. The layer is held still too, so the stretch of a heavy atom's bond to one of its light atoms can be several times too low. The layer's copies are spectators, and whatever the equation names is added to them. Every structure has that same count, which stay whole on the slab but are arranged anew, and its energy is taken against the layer alone, as its own search arranged it, which needn't be the lowest way. What is added can squeeze the spectators into the rest of a small cell, which can cost more than on a wide face at this coverage. Only a metal atom that is added, bare or in a complex, may bond to spectators, and not if one of its ligands is their like. Any other bond to one counts as another species, and so as another step. Whether such a layer would form, or last at a process's temperature, isn't tested here.", "the_layer_alone_in_rev-vdW-DF2": {"copies_by_their_bonds": {"C to 1 Co and 1 Si (×2); C to 1 Si": 1, "C to 1 Co and 1 Si; C to 1 Si (×2)": 1, "C to 1 Co; C to 1 Co and 1 Si; C to 1 Si": 1, "C to 1 Co; C to 1 Si (×2)": 1, "C to 1 Si": 1}}, "known_errors": ["Against 9 binding energies of H, O and small molecules on Ru, Rh and Ir, derived from measurements, the mean absolute error was 0.33 eV (29% of the mean size) in rev-vdW-DF2, 0.49 (43%) in r²SCAN+rVV10, 0.33 (29%) in optB88-vdW and 0.29 (25%) in RPBE. In rev-vdW-DF2, all of them were too strong. RPBE's error is mostly that of NH₃ and two alkanes, which it binds too weakly or not at all. In rev-vdW-DF2, 7 differences between them of over 0.2 eV (0.61 on average) were 25% off, and 100% had the right sign. So rev-vdW-DF2 missed our pass mark (0.2 eV and 25%, with differences under 50% off and 85% right in sign). Trends between faces are barely tested. No measured case had a halogen, a precursor or a large ligand, or was on Mo or a compound.", "That check is of clean faces. Among spectators only two values were checked, water's binding among O on Ru and CO's barrier to burning among O on Rh (with 0.44 of a layer, against the measured 0.5), and the mean absolute error was 0.18 eV (20% of the mean size) in rev-vdW-DF2, 0.33 (37%) in r²SCAN+rVV10, 0.18 (21%) in optB88-vdW and 0.27 (30%) in RPBE. These are too few for a pass.", "A lower arrangement may exist. A fragment that is no step's reactant has seldom had such a start.", "Of 161 random states and tops on covered faces, a search twice as long from another seed found one lower by over 0.1 eV for 29 (18%), by 1.12 eV at most, and only a higher one for 25. It found one for 1 of the 2 that had none.", "In 14 random cases with no spin in the narrower cells, VASP's r²SCAN+rVV10 gave the saddles' heights over their two ends within 0.008 eV of this program's on average (1.0% of their mean size), and 0.04 eV at worst."], "search": "The learned potential PET-MAD relaxed 68 starts, and then 48 changes to the lowest. Some were set aside, as it bonded to a spectator (9 starts); a spectator rose out of contact with the slab (6 starts); it broke up (4 starts); two spectators came within bonding distance (2 starts). Another learned potential relaxed the lowest again. DFT relaxed 4 of the proposed structures.", "reaction": "SiH4(g) + HCl(g) → SiH2Cl* + 1.5 H2(g)", "its_energy_eV": {"covered": {"r²SCAN+rVV10": -1.03, "optB88-vdW": -1.04, "RPBE": -0.14, "signs": "agree"}, "clean": {"rev-vdW-DF2": -1.74, "r²SCAN+rVV10": -1.89, "optB88-vdW": -1.72, "RPBE": -1.1}}, "rise_from_the_clean_face_eV": {"r²SCAN+rVV10": 0.86, "optB88-vdW": 0.68, "RPBE": 0.95, "signs": "agree"}, "in_rev-vdW-DF2": {"bonded": "Si to 1 Co and 2 Si", "bonded_on_the_clean_face": "Si to 1 Co and 1 Si", "bonds_to_the_slab_Å": {"Si1–Co(s)": [2.3], "Si1–Si(s)": [2.57, 2.91]}, "own_bonds_Å": {"Si1–H2": 1.49, "Si1–H3": 1.51, "Si1–Cl4": 2.18}, "bader_charge_e": -0.18, "bader_charges_e": {"Si1": 1.83, "H2": -0.64, "H3": -0.64, "Cl4": -0.73}, "work_function_eV": {"the_layer_alone": 3.71, "with_it": 4.08}, "wavenumbers_cm-1": "106 114 156 212 251 408 479 744 793 872 2061 2213", "to_the_nearest_spectators_Å": ["H3–H(l) 1.89", "Cl4–H(l) 2.41", "Si1–H(l) 2.47"], "structure_Å": "Si1 0.00 0.00 1.57; H2 -0.74 1.27 1.77; H3 -0.93 -1.03 2.16; Cl4 1.29 0.06 3.33; Co(s) 0.61 -0.36 -0.62; Si(s) -1.67 -0.38 -0.35; Si(s) 1.69 1.57 -0.21; H(l) -2.17 -2.40 2.52; H(l) 2.42 1.50 1.76; H(l) 0.54 -2.32 2.22"}, "notes": ["Some of the clean face's values are from a cell of another width."], "run_times": ["a search for a fragment's layers with the learned potential PET-MAD (272 atoms): 11,290 s on 16 vCPUs (AMD EPYC).", "anneals by molecular dynamics, and relaxations with a learned potential, and not DFT (224 atoms): 123 s on one shared H100.", "relaxations with a learned potential, and not DFT, 2 runs (224 to 228 atoms): 2 to 6 s each on one shared H100.", "rev-vdW-DF2 relaxation of a slab in our DFT code, 8 runs (224 to 228 atoms): 333 to 1,721 s each on 16 vCPUs (AMD EPYC, Intel Xeon).", "rev-vdW-DF2 single point on a slab in our DFT code, with a search for lower electronic states, 4 runs (224 to 228 atoms): 294 to 577 s each on 32 vCPUs (AMD EPYC, Intel Xeon).", "a search for a fragment's poses with the learned potential PET-MAD (148 atoms): 325 s on 16 vCPUs (AMD EPYC).", "a search for a fragment's poses among spectators with the learned potential PET-MAD (228 atoms): 2,675 s on 16 vCPUs (AMD EPYC).", "r²SCAN+rVV10 single point on a slab in our DFT code, with a search for lower electronic states, 2 runs (224 to 228 atoms): 232 to 279 s each on 32 vCPUs (AMD EPYC).", "optB88-vdW single point on a slab in our DFT code, with a search for lower electronic states, 2 runs (224 to 228 atoms): 71 to 77 s each on 32 vCPUs (AMD EPYC).", "RPBE single point on a slab in our DFT code, with a search for lower electronic states, 2 runs (224 to 228 atoms): 40 to 60 s each on 32 vCPUs (AMD EPYC).", "rev-vdW-DF2 single point on a slab in our DFT code, with a search for lower electronic states (224 atoms): 77 s on 16 vCPUs (Intel Xeon).", "rev-vdW-DF2 force constants of an adsorbate by finite differences in our DFT code (228 atoms): 2,391 s on 16 vCPUs (Intel Xeon)."]}